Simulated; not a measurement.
{"material": "amorphous Hf₀.₇Ta₀.₃O₂.₁₅ on monolayer MoSe₂", "family": "amorphous insulators on monolayer channels", "design": {"channel": "MoSe2", "host": "Hf", "guest": "Ta", "share": 0.3, "nitrogen": 0}, "what": "one cell of amorphous Hf₀.₇Ta₀.₃O₂.₁₅", "formula": "Hf23Ta10O71", "method": "Quenched from the melt with the learned potential PET-MAD, which also gave the vibrations, and relaxed with its cell in r²SCAN (our DFT code). The gap with vibrations is from one snapshot, so its difference from the gap at rest is noisy. A gap is at Γ. It passes over one filled level for every 20 anions, and up to as many empty ones that are spread over fewer than ten atoms. The optical permittivity is from r²SCAN in VASP.", "check_against_measurements": {"summary": "This method failed its check, against 20 barriers for holes by photoemission on MoS₂ and WS₂ of one or more layers. A change of insulator was 1.31 eV off (root mean square), where 0.5 was allowed and predicting no change gives 1.28. The values were 1.0 eV off, and the worst, one each of TiO₂ and ZnO, 2.5 eV. Three changes of channel on silica were 0.95 eV off, against 0.57. Six conduction edges by internal photoemission were from 0.4 eV too low to 1.4 eV too high. These figures are from before hydrogen was tethered to the anions in the melt. The channel's gap, which the barrier for electrons subtracts, is unchecked, as are the density, the permittivity and the bonds.", "properties": {}}, "caveats": ["By our own rule, a cell is partly crystallised if its cations' strongest Bragg peak is over half a perfect crystal's. Glassy ones have 0.15 to 0.4 of it, and some lie between.", "The hybrid's gaps of these glasses can miss those of real films by about 2 eV either way. Silica's is 9.9 eV against a measured 8.9 (Afanas'ev and Stesmans, 2000)."], "quench_ps": 13.8, "partly_crystallised": false, "density_g_cm3": 8.446, "optical_permittivity_zz": 4.211, "gap_ev": {"r2scan": 4.407, "hse06": 5.514, "dielectric_dependent_pbe0": 6.166, "dielectric_dependent_pbe0_with_vibrations": 5.679}, "cations": {"Hf": {"anions_around": 6.478, "median_bond_angstrom": 2.12}, "Ta": {"anions_around": 5.8, "median_bond_angstrom": 1.954}}, "largest_force_left_ev_angstrom": 0.041, "structure_from_learned_potential": {"lattice_angstrom": [[11.206, 0.0, 0.0], [0.0, 11.206, 0.0], [0.0, 0.0, 11.206]], "sites_fractional": [["O", 0.7983, 0.7379, 0.9449], ["Hf", 0.77, 0.164, 0.1924], ["Hf", 0.5496, 0.3131, 0.0437], ["Hf", 0.7151, 0.383, 0.5525], ["O", 0.2085, 0.2535, 0.7931], ["O", 0.8391, 0.7904, 0.2374], ["O", 0.1707, 0.7359, 0.6285], ["Hf", 0.7323, 0.8517, 0.0854], ["Hf", 0.259, 0.3005, 0.9793], ["Ta", 0.2809, 0.7658, 0.2997], ["O", 0.4263, 0.3765, 0.7549], ["O", 0.4738, 0.4805, 0.2788], ["Hf", 0.8713, 0.0613, 0.582], ["Ta", 0.3316, 0.7223, 0.5902], ["O", 0.8053, 0.5268, 0.0838], ["O", 0.6937, 0.3377, 0.1485], ["O", 0.1095, 0.8395, 0.3064], ["O", 0.0847, 0.4923, 0.682], ["Hf", 0.5205, 0.2191, 0.7716], ["O", 0.6495, 0.2351, 0.8971], ["Ta", 0.4985, 0.0233, 0.0087], ["Hf", 0.7379, 0.9, 0.3766], ["O", 0.3084, 0.8317, 0.4502], ["O", 0.8449, 0.1851, 0.0191], ["O", 0.2709, 0.354, 0.5559], ["O", 0.6313, 0.6884, 0.1001], ["O", 0.3263, 0.5957, 0.0832], ["O", 0.7405, 0.557, 0.8036], ["O", 0.7844, 0.0577, 0.7511], ["Hf", 0.5453, 0.5167, 0.757], ["O", 0.5596, 0.3407, 0.4835], ["O", 0.579, 0.466, 0.9504], ["Ta", 0.2356, 0.9014, 0.9756], ["O", 0.4477, 0.7152, 0.2724], ["O", 0.3388, 0.0383, 0.0443], ["O", 0.6409, 0.3615, 0.7113], ["O", 0.1929, 0.9954, 0.8369], ["Hf", 0.821, 0.2107, 0.8437], ["O", 0.9749, 0.9375, 0.7233], ["O", 0.6579, 0.9196, 0.9275], ["O", 0.8389, 0.5194, 0.5908], ["O", 0.3639, 0.5883, 0.7072], ["Ta", 0.5664, 0.168, 0.4556], ["O", 0.7636, 0.2106, 0.5523], ["O", 0.1346, 0.1982, 0.0641], ["O", 0.3005, 0.8282, 0.1419], ["Hf", 0.0809, 0.2789, 0.2157], ["O", 0.0421, 0.9679, 0.5101], ["O", 0.4321, 0.8299, 0.6619], ["Hf", 0.7626, 0.6907, 0.5801], ["O", 0.9011, 0.3071, 0.2467], ["O", 0.7092, 0.4883, 0.3691], ["Ta", 0.259, 0.2231, 0.4575], ["O", 0.9418, 0.5252, 0.2905], ["O", 0.8649, 0.0379, 0.3927], ["O", 0.0533, 0.6713, 0.1229], ["O", 0.1327, 0.1491, 0.3512], ["O", 0.609, 0.5725, 0.5883], ["O", 0.7403, 0.9872, 0.2048], ["Hf", 0.309, 0.4754, 0.2235], ["O", 0.8121, 0.8823, 0.5493], ["O", 0.2316, 0.4561, 0.8962], ["O", 0.2264, 0.1188, 0.5878], ["O", 0.6681, 0.7334, 0.4243], ["O", 0.9961, 0.5621, 0.8973], ["Hf", 0.4532, 0.7286, 0.0796], ["Hf", 0.0335, 0.0009, 0.3368], ["Hf", 0.9945, 0.0681, 0.0203], ["Ta", 0.8041, 0.4493, 0.2355], ["O", 0.4109, 0.8487, 0.9407], ["O", 0.6075, 0.0, 0.4297], ["Hf", 0.545, 0.5918, 0.3943], ["O", 0.8866, 0.3628, 0.7824], ["O", 0.2164, 0.3449, 0.3234], ["Hf", 0.1419, 0.5929, 0.9989], ["O", 0.586, 0.1379, 0.0998], ["Hf", 0.0153, 0.8107, 0.594], ["O", 0.9659, 0.1049, 0.1966], ["O", 0.3919, 0.6122, 0.4789], ["O", 0.5462, 0.6743, 0.8789], ["Hf", 0.2548, 0.4379, 0.7156], ["O", 0.5268, 0.1375, 0.6176], ["O", 0.0, 0.1722, 0.6331], ["Hf", 0.8274, 0.8772, 0.815], ["O", 0.1093, 0.9424, 0.0734], ["O", 0.3799, 0.346, 0.109], ["O", 0.0006, 0.1451, 0.8586], ["O", 0.8771, 0.939, 0.9825], ["O", 0.2093, 0.6167, 0.308], ["O", 0.193, 0.7478, 0.9234], ["Ta", 0.1262, 0.1197, 0.7329], ["O", 0.5447, 0.8959, 0.118], ["O", 0.9056, 0.7129, 0.7109], ["O", 0.1516, 0.4193, 0.1137], ["Hf", 0.5377, 0.8489, 0.802], ["Ta", 0.9339, 0.5199, 0.7482], ["Hf", 0.985, 0.6969, 0.2808], ["O", 0.4971, 0.0344, 0.8322], ["O", 0.6788, 0.2045, 0.3338], ["O", 0.4028, 0.1706, 0.3962], ["O", 0.9364, 0.7137, 0.465], ["O", 0.4221, 0.2258, 0.932], ["O", 0.6872, 0.7968, 0.7177], ["Ta", 0.7062, 0.596, 0.9644]]}, "structure_after_r2scan": {"lattice_angstrom": [[11.043, -0.019, 0.063], [-0.019, 11.237, 0.131], [0.063, 0.131, 11.173]], "sites_fractional": [["O", 0.8025, 0.7395, 0.9382], ["Hf", 0.7724, 0.1616, 0.1914], ["Hf", 0.5501, 0.3105, 0.0413], ["Hf", 0.7151, 0.3848, 0.5474], ["O", 0.2114, 0.2474, 0.7892], ["O", 0.8567, 0.8, 0.239], ["O", 0.1667, 0.7405, 0.64], ["Hf", 0.7419, 0.8513, 0.0819], ["Hf", 0.2587, 0.3041, 0.9745], ["Ta", 0.2933, 0.751, 0.3224], ["O", 0.4245, 0.3751, 0.7578], ["O", 0.4638, 0.4803, 0.2907], ["Hf", 0.8802, 0.0689, 0.5678], ["Ta", 0.3281, 0.7308, 0.6003], ["O", 0.8099, 0.5253, 0.0793], ["O", 0.6943, 0.3366, 0.1442], ["O", 0.1186, 0.8227, 0.3242], ["O", 0.0847, 0.4937, 0.6721], ["Hf", 0.5159, 0.2167, 0.7707], ["O", 0.6448, 0.2315, 0.8945], ["Ta", 0.4982, 0.023, 0.0143], ["Hf", 0.7398, 0.9033, 0.3743], ["O", 0.3073, 0.8422, 0.4608], ["O", 0.8429, 0.1771, 0.0119], ["O", 0.2667, 0.3392, 0.5537], ["O", 0.639, 0.6866, 0.0999], ["O", 0.3265, 0.5942, 0.0837], ["O", 0.7363, 0.5675, 0.7947], ["O", 0.7919, 0.0608, 0.7421], ["Hf", 0.5449, 0.5148, 0.7574], ["O", 0.5563, 0.3367, 0.487], ["O", 0.5839, 0.4646, 0.9463], ["Ta", 0.2295, 0.901, 0.0115], ["O", 0.4625, 0.7151, 0.2719], ["O", 0.3397, 0.0341, 0.0657], ["O", 0.6422, 0.3617, 0.7098], ["O", 0.1638, 0.0075, 0.8855], ["Hf", 0.8174, 0.2126, 0.8369], ["O", 0.9922, 0.9495, 0.7138], ["O", 0.6648, 0.9231, 0.9254], ["O", 0.8361, 0.5236, 0.5888], ["O", 0.3646, 0.5842, 0.698], ["Ta", 0.5635, 0.1666, 0.4549], ["O", 0.7736, 0.2182, 0.5437], ["O", 0.1366, 0.1994, 0.0591], ["O", 0.3014, 0.8177, 0.1594], ["Hf", 0.0785, 0.2734, 0.2129], ["O", 0.0407, 0.9714, 0.4904], ["O", 0.4247, 0.8373, 0.6751], ["Hf", 0.7612, 0.6943, 0.5823], ["O", 0.8989, 0.3055, 0.2473], ["O", 0.7037, 0.4867, 0.3658], ["Ta", 0.25, 0.2085, 0.458], ["O", 0.9388, 0.5205, 0.2959], ["O", 0.865, 0.0439, 0.379], ["O", 0.0453, 0.6622, 0.1215], ["O", 0.1346, 0.1355, 0.3399], ["O", 0.6014, 0.5737, 0.5845], ["O", 0.7411, 0.9849, 0.1993], ["Hf", 0.303, 0.4691, 0.2241], ["O", 0.8185, 0.8886, 0.5483], ["O", 0.2264, 0.4576, 0.8879], ["O", 0.2307, 0.102, 0.5941], ["O", 0.6714, 0.7354, 0.424], ["O", 0.9962, 0.5688, 0.8905], ["Hf", 0.456, 0.7264, 0.081], ["Hf", 0.0354, 0.989, 0.3109], ["Hf", 0.0024, 0.0698, 0.0109], ["Ta", 0.8032, 0.4474, 0.2329], ["O", 0.405, 0.8524, 0.9498], ["O", 0.6068, 0.9994, 0.4299], ["Hf", 0.5437, 0.5935, 0.3959], ["O", 0.8857, 0.37, 0.7851], ["O", 0.209, 0.337, 0.3243], ["Hf", 0.1407, 0.593, 0.9973], ["O", 0.5865, 0.1366, 0.1017], ["Hf", 0.0167, 0.818, 0.5801], ["O", 0.9643, 0.1101, 0.1863], ["O", 0.3783, 0.6344, 0.4671], ["O", 0.5435, 0.6778, 0.8863], ["Hf", 0.2518, 0.4302, 0.7077], ["O", 0.5346, 0.1331, 0.6203], ["O", 0.0121, 0.1768, 0.6226], ["Hf", 0.8336, 0.8816, 0.8063], ["O", 0.1027, 0.947, 0.1176], ["O", 0.3801, 0.3488, 0.1059], ["O", 0.9957, 0.1576, 0.8499], ["O", 0.8903, 0.9354, 0.9731], ["O", 0.2053, 0.6079, 0.3106], ["O", 0.1872, 0.758, 0.9396], ["Ta", 0.122, 0.1109, 0.7354], ["O", 0.5506, 0.8917, 0.117], ["O", 0.9077, 0.7229, 0.7074], ["O", 0.1481, 0.4184, 0.1104], ["Hf", 0.5377, 0.8526, 0.8088], ["Ta", 0.9347, 0.5242, 0.7432], ["Hf", 0.9946, 0.689, 0.2854], ["O", 0.492, 0.0348, 0.8378], ["O", 0.6723, 0.2053, 0.3293], ["O", 0.3983, 0.1654, 0.3967], ["O", 0.9319, 0.7113, 0.4672], ["O", 0.4188, 0.2206, 0.9352], ["O", 0.6848, 0.8045, 0.716], ["Ta", 0.7095, 0.599, 0.9614]]}, "run_times": ["r²SCAN and HSE06 on the channel in our DFT code, 2 runs (3 to 12 atoms): 10 to 58 s each on 16 vCPUs (AMD EPYC).", "melt, quench and vibrations of the glass with PET-MAD, 6 runs (104 atoms): 1,465 to 3,469 s each on 4 vCPUs (AMD EPYC, Intel Xeon).", "r²SCAN relaxation of the glass in our DFT code, 6 runs (104 atoms): 164 to 480 s each on 16 vCPUs (AMD EPYC).", "levels of the glass in our DFT code, once with HSE06 and twice with dielectric-dependent PBE0, 6 runs (104 atoms): 425 to 805 s each on 16 vCPUs (AMD EPYC, Intel Xeon).", "melt and quench of the film with PET-MAD, 16 runs (138 atoms): 1,386 to 2,705 s each on 4 vCPUs (AMD EPYC, Intel Xeon).", "relaxation of the sheet on the film with PET-MAD and D3, 16 runs (174 atoms): 531 to 1,903 s each on 4 vCPUs (AMD EPYC).", "r²SCAN+rVV10 relaxation of the stack in our DFT code, 16 runs (174 atoms): 108 to 209 s each on 16 vCPUs (AMD EPYC, Intel Xeon)."]}